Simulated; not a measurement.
{"formula": "K2NiF6", "space_group": "Fm-3m", "property": "effective masses", "method": {"name": "r²SCAN+U without spin–orbit coupling or phonons, as the bare bands' conductivity masses, averaged over each edge's carriers at 300 K", "program": "The DFT code and BoltzTraP2 26.3.1", "known_error": "We have no test on bands as narrow as its electrons' and holes', whose masses depend strongly on the functional and the U, and whose real carriers often hop as small polarons."}, "notes": ["The distance to the next band is the least at one k-point, among the states within 0.1 eV of the edge.", "The remaining notes are on the crystal's structure and ground state.", "In a compound of low-spin Fe, Co or Ni without moments, the gap in r²SCAN+U can be too wide as well as too narrow."], "caution": "Some of these results are doubtful; see the notes after them.", "values": {"electron_mass_mₑ": 3.5, "electron_density_of_states_mass_mₑ": 6.3, "effective_density_of_conduction_states_at_300_K_per_cm3": 4e+20, "conduction_bottom_at": "X", "distance_to_the_next_conduction_band_eV": 0.21, "hole_mass_mₑ": 7.6, "hole_density_of_states_mass_mₑ": 21, "effective_density_of_valence_states_at_300_K_per_cm3": 2.5e+21, "valence_top_at": "Γ", "distance_to_the_next_valence_band_eV": 0.0}, "structure": {"cell": {"a": 8.041}, "sites": [["K", "8c", 0.25, 0.25, 0.25], ["Ni", "4a", 0, 0, 0], ["F", "24e", 0.221, 0, 0]], "relaxed_in": "r²SCAN+U (U = 2.4 eV on Ni)", "starting_structure": "a calculated one from the Materials Project"}, "ground_state": {"method": "r²SCAN+U", "program": "dft", "energy_above_hull_meV_per_atom": 0, "magnetic_order": "none"}, "notes_on_the_results": {"notes": ["Three bands meet at the valence top.", "With spin–orbit coupling the valence top is at X, so the holes' masses may differ from these."]}, "run_times": {"this_property": ["r²SCAN+U single point with band energies, 2 runs (9 atoms, 7×7×7 k-mesh): 10 s (bands at 22 k-points) and 19 s (bands at 129 k-points) on 4 vCPUs (AMD EPYC).", "r²SCAN+U single point with band energies, 2 runs (9 atoms, 7×7×7 k-mesh, bands at 320 k-points): 12 to 13 s each on 16 vCPUs (AMD EPYC).", "BoltzTraP2, band interpolation and Boltzmann transport (9 atoms, 11 bands, 119 irreducible k-points): 16 s on 4 vCPUs (Intel Xeon).", "Together these used 9.7 vCPU-minutes."]}}